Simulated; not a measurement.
{"formula": "Ba7In4Ge9", "space_group": "Fmm2", "property": "relaxed structure and formation energy", "method": {"name": "r²SCAN", "program": "dft", "known_error": "On alloys and other crystals with few anions or none in our tests, it missed measured formation enthalpies by 0.05 eV per atom and volumes by 1.5% on average. Its competing phases and elements may have used any of our builds. Put on one zero, their energies agreed within 0.13 meV per atom in nine of ten, but about one magnetic run in fifty ended in another state."}, "notes": ["A learned potential took the relaxation's first steps, and DFT finished it. No distortion of lower symmetry was looked for, except any that an order of spins or orbitals brings, so the crystal may be unstable against one.", "The hull is built from a list of measured and predicted phases of these elements, in the same method. Most of those were relaxed by a learned potential and then loosely by DFT, which in a few left the potential's cell as it was.", "The states at the Fermi level are averaged over about 0.1 eV.", "A label such as Ba1 counts that element's sites, in the structure's order.", "The formation energy is relative to bcc Ba, tetragonal In and diamond Ge.", "Our list of phases has no other structure of this formula, so none was compared."], "values": {"formation_energy_eV_per_atom": -0.591, "energy_above_hull_meV_per_atom": 57, "cohesive_energy_eV_per_atom": 3.53, "band_gap_eV": 0.0, "states_at_fermi_level_per_eV_per_atom": 0.5, "unenhanced_sommerfeld_coefficient_mJ_per_K2_per_mol_of_atoms": 1.18, "density_g_per_cm3": 5.51, "volume_Å3_per_atom": 31.28, "magnetic_order": "none", "dimensions_of_bonding": 3, "is_polar": true, "nearest_neighbours_Å": {"Ge–Ge": 2.53, "In–Ge": 2.61, "Ba–Ge": 3.29}, "neighbours": {"Ba1": "5 Ge (2 at 3.29, 1 at 3.40 and 2 at 3.84 Å) and 2 In at 3.61 Å [2 more Ge at 4.29 Å]", "Ba2": "8 Ge at 3.59 to 3.90 Å, 4 In (2 at 3.66 and 2 at 3.73 Å) and 6 Ba (2 at 4.45, 2 at 4.52 and 2 at 4.61 Å)", "Ba3": "8 Ge at 3.45 to 4.10 Å, 3 In (1 at 3.51, 1 at 3.79 and 1 at 3.96 Å) and 7 Ba at 4.31 to 4.62 Å", "In1": "4 Ge (1 at 2.65, 2 at 2.73 and 1 at 2.86 Å), 1 In at 3.40 Å and 5 Ba (2 at 3.51, 1 at 3.61 and 2 at 3.79 Å)", "In2": "3 Ge (1 at 2.61, 1 at 2.64 and 1 at 2.66 Å), 6 Ba (2 at 3.66, 2 at 3.73 and 2 at 3.96 Å) and 1 In at 3.96 Å", "Ge1": "2 Ge at 2.67 Å, 2 In at 2.86 Å and 5 Ba (1 at 3.40 and 4 at 3.59 Å)", "Ge2": "1 Ge at 2.62 Å, 1 In at 2.64 Å (Ge–Ge–In 108°) and 7 Ba at 3.45 to 3.90 Å", "Ge3": "1 Ge at 2.53 Å, 2 In at 2.61 and 2.65 Å and 6 Ba (2 at 3.45, 2 at 3.59 and 2 at 4.10 Å)", "Ge4": "2 Ge at 2.53 and 2.62 Å, 1 In at 2.66 Å and 6 Ba (2 at 3.53, 2 at 3.61 and 2 at 3.76 Å)", "Ge5": "1 Ge at 2.67 Å, 2 In at 2.73 Å and 5 Ba (1 at 3.29, 2 at 3.53 and 2 at 3.60 Å) [1 more Ba at 4.29 Å]"}, "lowest_mixture_of_other_formulas": [{"formula": "BaGe2", "space_group": "Pnma", "share_of_atoms": 0.525, "formation_energy_eV_per_atom": -0.631, "structure_is_from": "the Materials Project"}, {"formula": "BaIn2", "space_group": "Imma", "share_of_atoms": 0.3, "formation_energy_eV_per_atom": -0.655, "structure_is_from": "the Materials Project"}, {"formula": "Ba3Ge4", "space_group": "P4_2/mnm", "share_of_atoms": 0.175, "formation_energy_eV_per_atom": -0.687, "structure_is_from": "the Materials Project"}], "energy_above_that_mixture_meV_per_atom": 57}, "structure": {"cell": {"a": 10.531, "b": 26.718, "c": 8.893}, "sites": [["Ba", "4a", 0, 0, 0], ["Ba", "8b", 0.25, 0.25, 0.0622], ["Ba", "16e", 0.2192, 0.1012, 0.3224], ["In", "8c", 0, 0.0636, 0.6416], ["In", "8c", 0, 0.1997, 0.8189], ["Ge", "4a", 0, 0, 0.3822], ["Ge", "8c", 0, 0.1423, 0.0613], ["Ge", "8c", 0, 0.1585, 0.5529], ["Ge", "8c", 0, 0.2008, 0.2981], ["Ge", "8d", 0.1945, 0, 0.5756]], "relaxed_in": "r²SCAN", "before_relaxation": {"source": "a guess, made by putting other elements into another crystal's structure, and relaxing or resizing it with learned potentials", "space_group": "Fmm2", "cell": {"a": 10.568, "b": 26.555, "c": 8.888}, "sites": [["Ba", "4a", 0, 0, 0], ["Ba", "8b", 0.25, 0.25, 0.0591], ["Ba", "16e", 0.2198, 0.1007, 0.3191], ["In", "8c", 0, 0.064, 0.6403], ["In", "8c", 0, 0.2002, 0.8154], ["Ge", "4a", 0, 0, 0.3799], ["Ge", "8c", 0, 0.1423, 0.059], ["Ge", "8c", 0, 0.1596, 0.5459], ["Ge", "8c", 0, 0.2006, 0.2927], ["Ge", "8d", 0.1932, 0, 0.565]]}}, "notes_on_the_results": {"notes": ["The Ba₃Ge₄ in the mixture lies 2 meV per atom below a measured form, which is in space group Cmmm (COD 1537183).", "The relaxed crystal is itself among the listed phases, one built by analogy with a form of Ba₇Al₄Ge₉.", "No moments survive from a start with parallel spins."]}, "run_times": {"relaxation_and_ground_state": ["The learned potential PET-MAD, first guess at the structure, which DFT may not use (20 atoms): 17 s on 4 vCPUs (Intel Xeon).", "r²SCAN single point (20 atoms, 25 k-points, spin-polarised): 1.9 min on 4 vCPUs (Intel Xeon).", "r²SCAN single point, 3 runs (20 atoms): from 6 s (75 k-points, light settings) to 57 s (75 k-points, spin-polarised, light settings) on 16 vCPUs, summing to 76 s.", "r²SCAN relaxation (20 atoms, 72 k-points, 5 steps): 72 s on 16 vCPUs (Intel Xeon).", "r²SCAN single point with band energies (20 atoms, 96 k-points, bands at 77 k-points): 78 s on 16 vCPUs (Intel Xeon).", "Together these used 69 vCPU-minutes."]}}